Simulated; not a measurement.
{"formula": "Ba2SrWO6", "space_group": "R-3", "property": "point defect", "of": {"defect": "K on Ba's site"}, "method": {"name": "r²SCAN supercell at one k-point, searched from several starting structures in PBEsol, relaxed in VASP, given its energies by single points in our DFT code, corrected for its size, and set against HSE06's band edges", "program": "VASP 6.6.1 for the supercells' structures, with our DFT code for their energies, our DFT code for the band edges and the permittivity, and pydefect 0.10.1 for the correction", "known_error": "Twenty-four acceptors' levels were 0.26 eV from measured ones on average, and mostly too deep, and localised holes were up to 0.8 eV too deep; formation energies were 0.5 eV off for Schottky and Frenkel pairs, nearly all in halides, and a like calculation of neutral oxygen vacancies was 0.8 eV off. All those tests but the oxygen vacancies' had VASP's energies for the supercells, and not our DFT code's. The cells weren't relaxed again in our DFT code, which would usually change the energies only slightly. A capture's relaxation and emission peak are more sensitive to that."}, "notes": ["Charges from +1 to −1 were calculated, in a supercell of 60 atoms whose images lie 10.4 Å apart. There, at one mean-value k-point, away from Γ, VASP relaxed nine defect structures with PBEsol, and then, with r²SCAN, the best at each charge that the defect held. A relaxation stops, often at its first step in the second functional, once it is predicted to gain under 4 meV more in the first or 8 meV in the second, and that gain is counted. One that runs out of steps may have up to 50 meV left. The size correction (after Kumagai and Oba) uses a static permittivity of 21 to 43 by axis.", "The remaining notes are on the crystal's structure and ground state.", "In a wide-gap oxide of Ti, V, Nb, Ta, Mo or W, the gap in r²SCAN is typically 0 to 15% below the measured edge of absorption, by our tests."], "caution": "Some of these results are doubtful; see the notes after them.", "structure": {"cell": {"a": 6.125, "c": 14.634}, "sites": [["Ba", "6c", 0, 0, 0.2525], ["Sr", "3a", 0, 0, 0], ["W", "3b", 0, 0, 0.5], ["O", "18f", 0.0444, 0.4612, 0.2426]], "relaxed_in": "r²SCAN", "starting_structure": "a calculated one from the Materials Project"}, "values": {"host_band_gap_eV": 4.44, "stable_charges": [1, 0, -1], "transition_levels": [{"charges": "+1/0", "above_valence_band_eV": null, "below_conduction_band_eV": null}, {"charges": "0/-1", "above_valence_band_eV": 1.16, "below_conduction_band_eV": 3.28, "kind": "hole localised at the defect"}], "formation_energy_with_fermi_level_at_valence_band_top_eV": {"+1": null, "0": 1.06, "-1": 2.23}, "formation_energy_with_fermi_level_in_mid_gap_eV": 0.01, "growth_for_these_energies": {"favours_the_defect": "most", "chemical_potentials_from_elements_at_0_K_eV": {"K": -1.78, "Ba": -4.9}, "in_equilibrium_with": ["O₂ gas at 1000 K and 1 bar", "solid Sr₃WO₆ from the Materials Project", "solid K₂WO₄ from the Materials Project", "solid K₄WO₅ from the Materials Project"]}, "unpaired_electrons": {"+1": null, "0": 1, "-1": 0}, "capture_of_a_carrier": {"charge_before": 0, "captures": "electron", "zero_phonon_line_eV": 3.28, "relaxation_energy_eV": 1.59, "mean_phonon_energy_meV": 50, "huang_rhys_factor": 31.9, "classical_barrier_to_nonradiative_capture_eV": 0.45, "emission_peak_if_radiative_eV": 1.69, "emission_width_at_300_K_eV": 0.77}}, "ground_state": {"method": "r²SCAN", "program": "our DFT code", "energy_above_hull_meV_per_atom": 0, "magnetic_order": "none"}, "notes_on_the_results": {"notes": ["Aligned by the mean electrostatic potential, HSE06's valence-band top lies 0.72 eV below r²SCAN's, and its conduction-band bottom 0.36 eV above r²SCAN's, whose gap is 3.36 eV with the supercell's settings. These values leave out spin–orbit coupling, which narrows the ground state's gap by 0.02 eV. Unless it is said below, a deep level stays put while those edges move, so its depth changes by that edge's shift.", "The formation energies and levels are from single points in our DFT code with r²SCAN, at the same k-point, on the structures that VASP relaxed: the perfect cell's and the defect's at charges of +1 and −1, and also as the trapped hole distorts it. The elements' energies are our DFT code's too, as the chemical potentials are. The structures, the spins, the orbitals that decide which states count and the relaxation that follows a capture are VASP's. So are r²SCAN's own gap and band edges above, and the energy by which the perfect crystal traps a carrier, which therefore compares only roughly with the energies here.", "The level (+1/0) isn't settled, since if the localised hole comes out too deep, it comes out too near the valence band. At the level (0/−1) the hole is localised on a pair of O that were 2.70 Å apart. Its energy is taken from the orbital that it empties, in the distorted cell with that orbital filled, since r²SCAN would spread it out, and moves with the valence-band top from r²SCAN to HSE06.", "At a charge of −1, it has 10 O at 2.81 to 3.43 Å, where Ba had 10 O at 2.70 to 3.45 Å. At a charge of +1, it has 9 O at 2.68 to 3.14 Å, where Ba had 9 O at 2.70 to 3.12 Å (of which 1 O is now 3.37 Å away), and lies 0.3 Å off the site, and one O atom has moved 0.8 Å towards the defect's site, and two O have formed a bond of 1.50 Å. At a charge of 0 the defect has the localised hole. It is shared by two O, which close from 2.70 to 2.27 Å and hold 48% and 42% of its orbital.", "At a charge of 0 the defect can capture an electron from the conduction-band bottom, which frees 3.28 eV. The atoms then move, by 6.0 amu^½ Å in mass-weighted distance, and give 1.59 eV to phonons, so the emission peaks at 1.69 eV. Of that relaxation, 0.42 eV is the correction for the cell's size, mostly for the ions' polarisation beyond it. The motion and its forces are only those within the cell. By the forces that set off that motion, the phonons' mean energy is 50 meV, and so the Huang–Rhys factor is 32. That makes the band 0.66 eV wide at half its height in the cold, and 0.77 eV at 300 K. The two states' parabolas cross 0.45 eV up, which is the classical barrier to capture without light. Any error in HSE06's gap passes into these energies. Stiff modes rule the phonons' mean energy, so the Huang–Rhys factor is a lower bound. The electron is taken from its band's edge, though by this method it first traps itself in this crystal, by 0.29 eV, which would lower the zero-phonon line by as much. In our tests in GaN, this method's emission peaks were 0.15 to 0.9 eV too low.", "By this method a hole also traps itself in the perfect crystal, by 0.90 eV, so no more than the rest of its depth binds it to the defect.", "O₂ is taken as no richer than at 1000 K and 1 bar, and all else is at 0 K. With the Fermi level less than 2.21 eV below the conduction-band bottom its energy is below zero, so it would form until it had pushed the Fermi level back.", "The charge 0 is stable by only 0.13 eV, which is within this method's error, so it may not be stable at all. This K has no valence electron left to give once the defect's charge is −1, so at +1 the further holes are on the host's atoms. Only the nearest neighbours are listed, so longer bonds may be left out. In such a compound of W, HSE06's gap may be too wide as well as too narrow, and the levels' depths err with it. The edges' error also passes into the formation energies of charged states, and of those with a shallow or localised carrier.", "Another form of this crystal is 1 meV per atom lower, so this one may be unstable to a distortion that this supercell can't hold.", "With two or more holes, this defect may have a lower structure than the search found, since two O atoms can then bond, and not every pair was tried. So the values that this is likeliest to change aren't given, and the others are for the structures that were found."]}, "run_times": {"this_property": ["Our DFT code, r²SCAN single point (10 atoms, 4×4×4 k-mesh): 7 s on 4 vCPUs (AMD EPYC).", "Our DFT code, HSE06 single point with band energies (10 atoms, 3×3×3 k-mesh, bands at 2 k-points): 21 s on 16 vCPUs (AMD EPYC).", "Our DFT code, r²SCAN single point with band energies (10 atoms, 5×5×5 k-mesh, bands at 4 k-points): 6 s on 4 vCPUs (AMD EPYC).", "Our DFT code, r²SCAN DFPT Γ-point phonons, permittivity and Born charges with their ground state (10 atoms, 4×4×4 k-mesh, further k-points of its own for the field's response): 17 s on 16 vCPUs (AMD EPYC).", "pydefect, finite-size charge corrections, 18 runs: 2 to 4 s each on 4 vCPUs, summing to 46 s.", "Our DFT code, r²SCAN single point, 4 runs (60 atoms, 1 k-point): from 20 s (charged cell) to 27 s on 4 vCPUs (Intel Xeon), summing to 90 s.", "Our DFT code, r²SCAN single point with band energies (10 atoms, 5×5×5 k-mesh, bands at 16 k-points): 12 s on 4 vCPUs (Intel Xeon).", "Its runs, timed or not, include those on the perfect crystal, and any on an element, but not those behind its hull of competing phases."]}}